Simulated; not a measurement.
{"formula": "ScRu2Sn2", "space_group": "Pmmn", "property": "Mössbauer parameters", "of": {"nucleus": "119Sn"}, "method": {"name": "r²SCAN", "program": "dft", "known_error": "In our tests its isomer shifts missed 27 measured ones by 0.12 mm/s on average, and its splittings were typically a quarter off, and too large for tin(II)."}, "notes": ["The parameters are for atoms at rest. Velocities are for the γ ray of 23.87 keV. The splitting has the sign of eQVzz, for the excited level's tabulated quadrupole moment Q of −132 mb (Stone, IAEA, INDC(NDS)-0833, 2021). A site's number counts its element's sites in the structure's order.", "The isomer shift is against CaSnO₃ or SnO₂, from the density at the nucleus by a straight line that is fitted to the measured shifts of 27 sites. How well it ranks similar crystals hasn't been tested.", "Spin–orbit coupling is left out, which can move the gradients at and beside Sn. In our tests it moved some heavy elements' by next to nothing, and Bi's in Bi₂Se₃ by over half."], "structure": {"origin_choice": 2, "cell": {"a": 4.41, "b": 4.503, "c": 9.633}, "sites": [["Sc", "2a", 0.25, 0.25, 0.1709], ["Ru", "2b", 0.25, 0.75, 0.0031], ["Ru", "2b", 0.25, 0.75, 0.3409], ["Sn", "2a", 0.25, 0.25, 0.4973], ["Sn", "2a", 0.25, 0.25, 0.8363]], "relaxed_in": "r²SCAN", "starting_structure": "a calculated one from the Alexandria database"}, "values": {"sites": {"Sn1": {"isomer_shift_mm_per_s": 1.71, "quadrupole_splitting_mm_per_s": -0.47, "Vzz_1e21_V_per_m2": 5.36, "asymmetry": 0.64, "Vzz_axis": "along b"}, "Sn2": {"isomer_shift_mm_per_s": 1.49, "quadrupole_splitting_mm_per_s": 0.69, "Vzz_1e21_V_per_m2": -8.06, "asymmetry": 0.47, "Vzz_axis": "along a"}}, "mean_isomer_shift_mm_per_s": 1.6}, "ground_state": {"method": "r²SCAN", "program": "dft", "energy_above_hull_meV_per_atom": 90, "magnetic_order": "none"}, "notes_on_the_results": {"notes": ["By Löwdin's projections, Sn1's valence shell holds 1.34 s and 2.54 p electrons, of which the p orbital along the axis of Vzz holds 0.80 electrons, and the two across it 0.87 each on average; Sn2's valence shell holds 1.32 s and 2.83 p electrons, of which the p orbital along the axis of Vzz holds 0.98 electrons, and the two across it 0.92 each on average. These counts move charge from anions to cations, so they compare only between sites with like neighbours, and to about 0.03 electron. In our tests an imbalance of under 0.2 electron followed the gradient poorly. In a few test crystals an s electron was worth about +3.6 mm/s of shift, and a p electron −0.4."]}, "run_times": {"this_property": ["r²SCAN single point with electric field gradients, 2 runs (10 atoms): 15 s (990 k-points) and 22 s (2,028 k-points) on 16 vCPUs (AMD EPYC).", "r²SCAN single point (10 atoms, 486 k-points): 43 s on 4 vCPUs (AMD EPYC).", "Together these used 13 vCPU-minutes."]}}